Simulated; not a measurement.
{"formula": "Ca7Ge2NbN9", "space_group": "P2_1/m", "property": "electric field gradients and quadrupole couplings", "method": {"name": "r²SCAN", "program": "dft", "known_error": "In our tests on 74 crystals, 83 quadrupole couplings of various elements lay typically 10% from the measured ones, and within 25% four times in five, though small ones can be far off."}, "notes": ["The gradients are for atoms at rest. Vzz is the tensor's principal value of largest size. A coupling is the size of eQVzz/h, for the isotope's tabulated quadrupole moment Q (Stone, IAEA, INDC(NDS)-0833, 2021). A site's number counts its element's sites in the structure's order.", "The remaining notes are on the crystal's structure and ground state.", "The gap in r²SCAN is typically 20 to 30% too narrow, by our tests."], "caution": "Some of these results are doubtful; see the notes after them.", "values": {"sites": {"Ca1": {"Vzz_1e21_V_per_m2": 6.12, "asymmetry": 0.35, "isotope": "43Ca", "quadrupole_coupling_size_MHz": 6.03, "highest_NQR_line_MHz": 1.28}, "Ca2": {"Vzz_1e21_V_per_m2": -3.15, "asymmetry": 0.98, "isotope": "43Ca", "quadrupole_coupling_size_MHz": 3.11, "highest_NQR_line_MHz": 0.598}, "Ca3": {"Vzz_1e21_V_per_m2": 0.82, "asymmetry": 0.48, "isotope": "43Ca", "quadrupole_coupling_size_MHz": 0.812, "highest_NQR_line_MHz": 0.17}, "Ca4": {"Vzz_1e21_V_per_m2": 5.84, "asymmetry": 0.69, "isotope": "43Ca", "quadrupole_coupling_size_MHz": 5.76, "highest_NQR_line_MHz": 1.17}, "Ge1": {"Vzz_1e21_V_per_m2": -7.47, "asymmetry": 0.9, "isotope": "73Ge", "quadrupole_coupling_size_MHz": 35.4, "highest_NQR_line_MHz": 5.49}, "Ge2": {"Vzz_1e21_V_per_m2": 6.98, "asymmetry": 0.92, "isotope": "73Ge", "quadrupole_coupling_size_MHz": 33.1, "highest_NQR_line_MHz": 5.12}, "Nb": {"Vzz_1e21_V_per_m2": 12.8, "asymmetry": 0.31, "Vzz_axis": "at 16° to its shortest bond (to N)", "isotope": "93Nb", "quadrupole_coupling_size_MHz": 98.7, "highest_NQR_line_MHz": 16.3}, "N1": {"Vzz_1e21_V_per_m2": -4.09, "asymmetry": 0.06, "isotope": "14N", "quadrupole_coupling_size_MHz": 2.02, "highest_NQR_line_MHz": 1.55}, "N2": {"Vzz_1e21_V_per_m2": -2.26, "asymmetry": 0.75, "isotope": "14N", "quadrupole_coupling_size_MHz": 1.12, "highest_NQR_line_MHz": 1.05}, "N3": {"Vzz_1e21_V_per_m2": -4.34, "asymmetry": 0.19, "isotope": "14N", "quadrupole_coupling_size_MHz": 2.14, "highest_NQR_line_MHz": 1.71}, "N4": {"Vzz_1e21_V_per_m2": 1.54, "asymmetry": 0.65, "isotope": "14N", "quadrupole_coupling_size_MHz": 0.761, "highest_NQR_line_MHz": 0.694}, "N5": {"Vzz_1e21_V_per_m2": 4.24, "asymmetry": 0.16, "isotope": "14N", "quadrupole_coupling_size_MHz": 2.1, "highest_NQR_line_MHz": 1.65}, "N6": {"Vzz_1e21_V_per_m2": -2.06, "asymmetry": 0.83, "isotope": "14N", "quadrupole_coupling_size_MHz": 1.02, "highest_NQR_line_MHz": 0.978}}}, "structure": {"cell": {"a": 6.064, "b": 10.076, "c": 9.06, "beta": 92.86}, "sites": [["Ca", "2e", 0.0869, 0.25, 0.2006], ["Ca", "4f", 0.0687, 0.5767, 0.1701], ["Ca", "4f", 0.2482, 0.0769, 0.5063], ["Ca", "4f", 0.4288, 0.5602, 0.835], ["Ge", "2e", 0.3202, 0.25, 0.945], ["Ge", "2e", 0.5445, 0.25, 0.7211], ["Nb", "2e", 0.7219, 0.25, 0.4355], ["N", "2e", 0.2301, 0.25, 0.7361], ["N", "2e", 0.4444, 0.25, 0.3316], ["N", "2e", 0.6371, 0.25, 0.9274], ["N", "4f", 0.117, 0.6011, 0.6575], ["N", "4f", 0.2275, 0.0926, 0.0246], ["N", "4f", 0.36, 0.6042, 0.3747]], "relaxed_in": "r²SCAN", "starting_structure": "a guess, made by putting other elements into another crystal's structure, and relaxing or resizing it with learned potentials"}, "ground_state": {"method": "r²SCAN", "program": "dft", "energy_above_hull_meV_per_atom": 0, "magnetic_order": "none"}, "notes_on_the_results": {"notes": ["By Löwdin's projections, Nb's d orbitals hold 3.56 electrons, and dxy + dx²−y² − (dxz + dyz)/2 − dz² is −0.05, with z along the axis of Vzz. These counts move charge from anions to cations, so they compare only between sites with like neighbours, and to about 0.03 electron. A positive imbalance makes Vzz more positive, but uneven p orbitals, which aren't counted, often outweigh it.", "Where the asymmetry is near 1, Vzz's sign and axis say little."]}, "run_times": {"this_property": ["r²SCAN single point with electric field gradients (38 atoms, 72 k-points): 21 s on 16 vCPUs (AMD EPYC).", "r²SCAN single point (38 atoms, 72 k-points): 32 s on 16 vCPUs (AMD EPYC).", "Together these used 14 vCPU-minutes."]}}